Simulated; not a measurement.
{"formula": "SnP2Se3S3", "space_group": "R3", "property": "relaxed structure and formation energy", "method": {"name": "r²SCAN+rVV10", "program": "dft", "known_error": "On layered crystals in our tests, it missed measured formation enthalpies by 0.08 eV per atom and volumes by 1.9% on average. Its competing phases and elements may have used one too. Put on one zero, their energies agreed within 0.13 meV per atom in nine of ten, but about one magnetic run in fifty ended in another state."}, "notes": ["A learned potential took the relaxation's first steps, and DFT finished it. No distortion of lower symmetry was looked for, except any that an order of spins or orbitals brings, so the crystal may be unstable against one.", "The values with spin–orbit coupling rest on a further run, with no atom moved. All the others leave it out.", "The hull is built from a list of measured and predicted phases of these elements, in the same method. Most of those were relaxed by a learned potential and then loosely by DFT, which in a few left the potential's cell as it was.", "A label such as P1 counts that element's sites, in the structure's order.", "Our list of phases has no other structure of this formula, so none was compared."], "caution": "Some of these results are doubtful; see the notes after them.", "structure": {"cell": {"a": 6.201, "c": 19.851}, "sites": [["Sn", "3a", 0, 0, 0], ["P", "3a", 0, 0, 0.2784], ["P", "3a", 0, 0, 0.3908], ["Se", "9b", 0.002, 0.3275, 0.7542], ["S", "9b", 0.0284, 0.6873, 0.917]], "relaxed_in": "r²SCAN+rVV10", "before_relaxation": {"source": "a calculated one, made by putting other elements into a structure from the Materials Project or the Crystallography Open Database and relaxing it with the learned potential PET-OMat", "space_group": "R3", "cell": {"a": 6.326, "c": 21.182}, "sites": [["Sn", "3a", 0, 0, 0], ["P", "3a", 0, 0, 0.2828], ["P", "3a", 0, 0, 0.389], ["Se", "9b", 0.0017, 0.3334, 0.7506], ["S", "9b", 0.0383, 0.6938, 0.9221]]}}, "values": {"formation_energy_eV_per_atom": -0.296, "energy_above_hull_meV_per_atom": 8, "cohesive_energy_eV_per_atom": 3.39, "band_gap_eV": 1.02, "gap_is_direct": false, "least_direct_gap_eV": 1.2, "density_g_per_cm3": 3.87, "volume_Å3_per_atom": 24.49, "magnetic_order": "none", "formation_energy_with_spin_orbit_eV_per_atom": -0.294, "band_gap_with_spin_orbit_eV": 1.02, "least_direct_gap_with_spin_orbit_eV": 1.1, "dimensions_of_bonding": 2, "is_polar": true, "nearest_neighbours_Å": {"P–S": 2.04, "P–Se": 2.18, "Sn–S": 2.62}, "neighbours": {"Sn": "3 S at 2.62 Å and 3 Se at 2.71 Å [SnS₃Se₃ octahedron, angles 83 to 98°]", "P1": "3 S at 2.04 Å and 1 P at 2.23 Å", "P2": "3 Se at 2.18 Å and 1 P at 2.23 Å", "Se": "1 P at 2.18 Å and 1 Sn at 2.71 Å (P–Se–Sn 100°)", "S": "1 P at 2.04 Å and 1 Sn at 2.62 Å (P–S–Sn 106°)"}, "lowest_mixture_of_other_formulas": [{"formula": "SnP2S6", "space_group": "R3", "share_of_atoms": 0.5, "formation_energy_eV_per_atom": -0.373, "structure_is_from": "the Materials Project"}, {"formula": "SnP2Se6", "space_group": "R3", "share_of_atoms": 0.5, "formation_energy_eV_per_atom": -0.235, "structure_is_by_analogy": true}], "energy_above_that_mixture_meV_per_atom": 8}, "notes_on_the_results": {"notes": ["Through its 3 Se and 3 S, Sn shares corners with 6 P. Through its 3 S, P1 shares corners with 3 Sn. Through its 3 Se, P2 shares corners with 3 Sn.", "The strongest bonds, judged by their lengths, form layers, and the shortest contact between those is Se–S at 3.74 Å.", "The formation energy is relative to grey Sn, black P (measured enthalpies usually start from red P or else from white P, which lies higher), trigonal Se and orthorhombic S₈.", "No moments survive from a start with parallel spins.", "The band gap is indirect, from a point near k = (0.31, 0.34, 0.51) to Γ. The least direct gap lies at Γ. Here k is in the reciprocal axes of the conventional cell.", "At its size, the gap in r²SCAN+rVV10 is typically 20 to 40% too narrow, by our tests, and can be under half the real one."]}, "run_times": {"relaxation_and_ground_state": ["r²SCAN+rVV10 single point, 2 runs (9 atoms): 4 s (25 k-points) and 24 s (50 k-points, spin-polarised) on 4 vCPUs (AMD EPYC).", "r²SCAN+rVV10 relaxation, 2 runs (9 atoms): 14 s (50 k-points, 8 steps) and 15 s (196 k-points, 2 steps) on 4 vCPUs.", "r²SCAN+rVV10 single point with band energies, 3 runs (9 atoms, 50 k-points): from 7 s (bands at 18 k-points) to 40 s (bands at 64 k-points) on 4 vCPUs, summing to 57 s.", "r²SCAN+rVV10+SOC single point with band energies (9 atoms, 25 k-points, bands at 10 k-points): 7 s on 16 vCPUs (AMD EPYC).", "Together these used 9.5 vCPU-minutes."]}}